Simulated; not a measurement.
{"formula": "HfNF", "space_group": "Pmmn", "property": "effective masses", "method": {"name": "r²SCAN+rVV10 without spin–orbit coupling or phonons, as the bare bands' conductivity masses, averaged over each edge's carriers at 300 K", "program": "The DFT code and BoltzTraP2 26.3.1", "known_error": "In our tests against HSE06 with spin–orbit coupling, r²SCAN's mean masses were 8% off for the electrons of 12 semiconductors and 13% off for the holes of nine, which were mostly too light."}, "notes": ["A carrier's mass is the harmonic mean over directions.", "The distance to the next band is the least at one k-point, among the states within 0.1 eV of the edge.", "Values are capped at 50 mₑ. A heavier mass is only rough, and the interpolation's noise can make it far too light.", "Coordinates of k are in the reciprocal axes of the conventional cell.", "The remaining notes are on the crystal's structure and ground state.", "The gap in r²SCAN+rVV10 is typically 20 to 30% too narrow, by our tests."], "structure": {"origin_choice": 2, "cell": {"a": 3.335, "b": 4.088, "c": 5.667}, "sites": [["Hf", "2a", 0.25, 0.25, 0.1631], ["N", "2b", 0.25, 0.75, 0.0693], ["F", "2b", 0.25, 0.75, 0.588]], "relaxed_in": "r²SCAN+rVV10", "starting_structure": "a calculated one from the Alexandria database"}, "values": {"electron_mass_mₑ": 0.76, "electron_masses_by_direction_mₑ": {"along b": 0.34, "along a": 0.99, "along c": 38}, "electron_density_of_states_mass_mₑ": 1.8, "effective_density_of_conduction_states_at_300_K_per_cm3": 5.9e+19, "conduction_bottom_at": "Γ", "distance_to_the_next_conduction_band_eV": 0.27, "hole_mass_mₑ": 0.6, "hole_masses_by_direction_mₑ": {"along b": 0.37, "along a": 0.43, "along c": "over 50"}, "hole_density_of_states_mass_mₑ": 1.9, "effective_density_of_valence_states_at_300_K_per_cm3": 6.7e+19, "valence_top_at": "zone-boundary point k = (0, 0, 0.5)", "distance_to_the_next_valence_band_eV": 1.26}, "ground_state": {"method": "r²SCAN+rVV10", "program": "dft", "energy_above_hull_meV_per_atom": 85, "magnetic_order": "none"}, "notes_on_the_results": {"notes": ["The valence band comes within 0.02 eV of its top at Γ too.", "Holes, whose edge lies at the zone-boundary point k = (0, 0, 0.5): 0.37 mₑ along b, 0.43 along a and 1800 along c, with a harmonic mean of 0.60. Their band comes within 0.02 eV of that edge at Γ, where the gap counts as direct. Their density-of-states mass, with all bands and valleys, is 1.93 mₑ. At the edge's own wavevector, the next band lies 1.31 eV lower. Among the states within 0.1 eV of the edge, that vertical distance falls to about 1.26 eV.", "The remaining notes are on the crystal's structure and ground state.", "The crystal lies 85 meV per atom above another structure of this formula, one built by analogy with a form of ZrNF, in space group P2_1/c."]}, "run_times": {"this_property": ["r²SCAN+rVV10 single point with band energies, 6 runs (6 atoms, 120 k-points): from 3 s (bands at 1 k-point) to 12 s (bands at 251 k-points) on 4 vCPUs, summing to 50 s.", "BoltzTraP2, band interpolation and Boltzmann transport (6 atoms, 3 bands, 607 irreducible k-points): 11 s on 4 vCPUs (AMD EPYC).", "Together these used 4.1 vCPU-minutes."]}}